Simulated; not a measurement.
{"material": "amorphous Sb₂₈Se₅₂Te₂₀", "nominal_atomic_percent": {"Sb": 28.0, "Se": 52.0, "Te": 20.0}, "how_its_cells_were_made": "A learned potential (a NEP) cooled 6 melts of about 100 atoms (starting temperature 1200 K) at 0.7 K/ps, under 0.3 GPa, and another, PET-MAD, annealed them. VASP, in r²SCAN+rVV10 without spin, then relaxed each glass's atoms and volume at 0 K. The melts were cooled under a load, which was chosen to bring six trial glasses near their measured densities. So fast a quench leaves more disorder than a real glass has, and the composition may really crystallise or unmix.", "cell": "Number 5 of 6. One cell's values scatter about the glass's.", "atoms_in_the_cell": {"Sb": 28, "Se": 52, "Te": 20}, "structure": {"method": "A learned potential's quench, last relaxed in r²SCAN+rVV10 by our DFT code.", "cubic_cell_side_angstrom": 14.558, "positions_angstrom": {"Sb": [[5.14, 1.23, 9.63], [12.28, 12.41, 9.05], [2.74, 4.1, 1.86], [11.75, 3.95, 1.19], [7.63, 13.08, 13.93], [8.44, 2.32, 13.01], [0.88, 9.73, 13.0], [7.93, 6.16, 5.35], [6.12, 2.67, 3.78], [5.31, 8.58, 4.79], [14.51, 5.57, 13.46], [3.89, 0.45, 1.84], [12.23, 6.71, 3.8], [12.34, 0.47, 5.86], [13.88, 4.14, 8.34], [4.51, 4.66, 11.42], [12.07, 2.93, 11.73], [7.95, 13.75, 5.19], [12.13, 9.02, 11.07], [1.34, 2.0, 10.48], [10.08, 0.88, 9.2], [7.83, 7.88, 9.07], [3.77, 4.3, 7.67], [7.69, 7.87, 12.6], [3.69, 11.07, 0.96], [7.49, 10.16, 1.59], [11.32, 6.55, 7.71], [5.48, 6.76, 0.91]], "Se": [[10.62, 13.45, 10.86], [7.12, 1.39, 6.51], [7.39, 0.18, 11.96], [14.12, 6.88, 7.84], [12.61, 1.57, 9.15], [5.04, 12.94, 14.05], [14.07, 10.78, 11.04], [11.14, 10.06, 8.89], [1.65, 4.14, 5.98], [10.75, 13.21, 7.07], [1.89, 1.84, 0.75], [12.63, 9.05, 2.72], [5.27, 10.94, 3.0], [7.23, 5.64, 13.84], [9.41, 3.06, 10.66], [3.23, 6.85, 3.55], [13.53, 2.53, 3.86], [13.63, 8.07, 13.77], [10.7, 7.88, 5.56], [6.68, 13.99, 2.88], [10.33, 6.06, 2.1], [5.81, 7.24, 10.59], [7.6, 9.72, 5.84], [9.32, 4.15, 4.4], [0.1, 2.51, 12.7], [5.39, 13.18, 6.19], [3.35, 10.27, 5.45], [0.11, 0.01, 7.28], [7.89, 12.43, 9.21], [10.09, 0.78, 4.09], [6.12, 3.66, 9.6], [3.31, 1.71, 7.84], [2.68, 5.54, 14.21], [5.56, 4.86, 5.11], [2.41, 5.06, 9.9], [3.67, 1.88, 11.78], [11.99, 4.34, 6.52], [14.17, 4.96, 1.41], [9.51, 7.01, 10.89], [2.26, 13.01, 2.28], [10.51, 1.28, 14.04], [8.42, 5.58, 7.85], [4.86, 7.56, 7.29], [8.26, 0.4, 1.28], [3.78, 1.57, 4.24], [12.71, 5.17, 10.41], [5.28, 3.54, 1.35], [7.38, 7.75, 2.54], [11.57, 5.05, 13.41], [1.03, 13.88, 10.62], [5.36, 9.04, 14.19], [0.38, 10.76, 7.27]], "Te": [[7.74, 10.8, 11.23], [1.53, 13.43, 13.08], [10.55, 10.8, 12.88], [14.41, 0.71, 2.46], [9.03, 10.8, 4.01], [0.29, 9.61, 3.86], [5.87, 11.39, 7.91], [9.97, 8.69, 0.12], [2.54, 8.94, 7.45], [4.07, 10.61, 11.45], [12.74, 11.52, 0.28], [1.44, 12.76, 6.14], [2.52, 8.32, 11.14], [10.78, 13.49, 2.4], [13.49, 13.93, 13.79], [3.6, 12.39, 9.35], [9.37, 2.65, 6.57], [13.09, 12.96, 3.98], [0.95, 6.54, 5.53], [1.88, 8.32, 1.98]]}}, "density": {"method": "The volume that VASP's r²SCAN+rVV10 gave after the learned potential's quench.", "known_error": "It was about 4% under the measured density in 32 chalcogenide glasses and films.", "g_per_cm3": 5.42}, "thermal_conductivity": {"method": "Calculated by the harmonic theory of Allen and Feldman, in r²SCAN+rVV10 without spin, by our plane-wave PAW DFT code. That relaxed the cell's atoms again at its volume, to 0.003 eV/Å, and found its force constants by perturbation theory, at 300 eV and Γ. They were interpolated to 4×4×4 wavevectors. The long-ranged forces of the Born charges are left out in this cell, where the filled and empty levels at that k-point, which may be a defect's, lie within 0.5 eV, and the levels there are smeared by 0.05 eV. A mode's diffusivity sums its couplings to the others by the heat flux, and we gave that sum's delta function a Gaussian's standard deviation of 0.3 meV, which is four spacings of the lower half of the modes. The modes have Bose–Einstein statistics, and the structure is frozen at every temperature. Anharmonicity, the long free paths of sound waves, any electrons' heat and a film's interfaces are left out.", "known_error": "It usually reads low, and it failed its check on changes. For about 35 chalcogenide glasses and films at room temperature, it gave a median of about 0.75 of the measured value, and 0.6 to 1.15 for eight in ten. Most bulk selenides read about 0.7, as did Ge₂Sb₂Te₅, the best-measured film, while one laboratory's films and two Te-rich glasses mostly read high. It followed the changes among bulk Ge–Ga–Se glasses, but among like tellurides it did worse than assuming none. Other temperatures are unchecked, and many such glasses soften or crystallise below 600 K.", "at_300_k_w_per_m_k": 0.173, "along_x_y_and_z_at_300_k_w_per_m_k": [0.178, 0.16, 0.18], "by_temperature_w_per_m_k": {"100 K": 0.158, "150 K": 0.167, "200 K": 0.17, "250 K": 0.172, "300 K": 0.173, "400 K": 0.174, "500 K": 0.174, "600 K": 0.174}}, "run_times": ["r²SCAN+rVV10 relaxation, perturbation theory and Allen–Feldman sums in our DFT code (100 atoms): 1,540 s on 16 vCPUs (AMD EPYC)."]}